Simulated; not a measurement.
{"formula": "Cs2ZrTe3O12", "space_group": "R-3m", "property": "orbital make-up of the electronic states", "method": {"name": "r²SCAN, with Löwdin's projections of the states", "program": "our DFT code", "known_error": "In our tests on 61 crystals, our DFT code and VASP agreed within 0.05 eV on a centre and 1 point on a share nine times in ten, but another choice of orbitals often changes a share by 10 to 60% of itself, and typically moves a centre by 0.1 eV, or by 0.3 for an early metal's d and 0.7 for a metal's p."}, "notes": ["Our DFT code projects the states on free atoms' orbitals, made orthogonal by Löwdin's method, and our own script averages over energy, so counts and shares are approximate.", "A shell's centre is the mean energy of the middle 80% of its filled states, over all its element's atoms, and its marks are the means around their 10% and 90% points. Its count includes its share of the bonds, so a formally empty shell has one too.", "What a shell has below the lowest energy that is counted, as in the 2s bands of N, O and F, is left out, so its count can be short.", "Energies are from the valence-band top, and states are counted down to −12 eV, or −17 for Cs 5p and Te 5s. A shell may have gaps between its marks, so its centre is a mean and needn't be a level. Weight in a distant band can pull a mark far out, and the centre too.", "The shares of the highest filled and the lowest empty state are means over any states that are degenerate with them. Those within 0.3 eV can differ, since a flatter band nearby can outweigh that state.", "The rest of the states lies in shells that aren't named, such as most elements' outer s, or in no orbital, as between the atoms. Most metals' empty p shells aren't projected on, so their neighbours' counts and shares take in part of that weight.", "The empty d shell of Cs isn't projected on, so the other atoms' shares take in part of that weight.", "These states are calculated without spin–orbit coupling, which would split Cs 5p and Te 5p.", "The remaining notes are on the crystal's structure and ground state.", "The gap in r²SCAN is typically 20 to 30% too narrow, by our tests."], "values": {"filled_shells": {"Cs 5p": {"electrons_per_atom": 6.0, "centre_eV": -5.71, "lower_mark_eV": -5.9, "upper_mark_eV": -4.7}, "Zr 4d": {"electrons_per_atom": 1.8, "centre_eV": -3.03, "lower_mark_eV": -6.1, "upper_mark_eV": -1.0}, "Te 5s": {"electrons_per_atom": 0.7, "centre_eV": -9.65, "lower_mark_eV": -10.9, "upper_mark_eV": -6.2}, "Te 5p": {"electrons_per_atom": 1.2, "centre_eV": -5.55, "lower_mark_eV": -8.2, "upper_mark_eV": -3.2}, "O 2p": {"electrons_per_atom": 5.0, "centre_eV": -2.17, "lower_mark_eV": -6.0, "upper_mark_eV": -0.4}}, "shares_within_0.3_eV_of_the_valence_band_top_percent": {"O 2p": 97, "Zr 4d": 1, "the rest": 1}, "shares_within_0.3_eV_of_the_conduction_band_bottom_percent": {"O 2p": 41, "Te 5s": 32, "Zr 4d": 7, "the rest": 19}, "shares_of_the_highest_filled_state_percent": {"O 2p": 99, "the rest": 1}, "shares_of_the_lowest_empty_state_percent": {"O 2p": 40, "Te 5s": 32, "Zr 4d": 7, "the rest": 21}}, "structure": {"cell": {"a": 7.257, "c": 18.295}, "sites": [["Cs", "6c", 0, 0, 0.3742], ["Zr", "3a", 0, 0, 0], ["Te", "9d", 0.5, 0, 0.5], ["O", "18h", 0.1305, 0.8695, 0.1877], ["O", "18h", 0.1334, 0.8666, 0.9331]], "relaxed_in": "r²SCAN", "starting_structure": "a calculated one from the Alexandria database"}, "ground_state": {"method": "r²SCAN", "program": "our DFT code", "energy_above_hull_meV_per_atom": 0, "magnetic_order": "none"}, "notes_on_the_results": {"notes": ["The highest energy at which Cs 5p holds most of the states is −5.53 eV, with no empty range between that and the next filled states."]}, "run_times": {"this_property": ["Our DFT code, r²SCAN single point with density of states (18 atoms, 5×5×5 k-mesh, 10×10×10 k-mesh for the density of states): 16 s on 16 vCPUs (AMD EPYC)."]}}